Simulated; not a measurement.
{"formula": "CaY2Mg5", "space_group": "I4/mmm", "property": "orbital make-up of the electronic states", "method": {"name": "r²SCAN, with Löwdin's projections of the states", "program": "our DFT code", "known_error": "In our tests on 61 crystals, our DFT code and VASP agreed within 0.05 eV on a centre and 1 point on a share nine times in ten, but another choice of orbitals often changes a share by 10 to 60% of itself, and typically moves a centre by 0.1 eV, or by 0.3 for an early metal's d and 0.7 for a metal's p."}, "notes": ["Our DFT code projects the states on free atoms' orbitals, made orthogonal by Löwdin's method, and our own script averages over energy, so counts and shares are approximate.", "A shell's centre is the mean energy of the middle 80% of its filled states, over all its element's atoms, and its marks are the means around their 10% and 90% points. Its count includes its share of the bonds, so a formally empty shell has one too.", "Energies are from the Fermi level, and states are counted down to −17 eV. A shell may have gaps between its marks, so its centre is a mean and needn't be a level. Weight in a distant band can pull a mark far out, and the centre too.", "Densities of states are of both spins, and are converged to about 5%, except beside narrow peaks and in dips. Those at the Fermi level are averaged over about 0.1 eV, so beside a steep edge they take in its tail.", "The rest of the states lies in shells that aren't named, such as most elements' outer s, or in no orbital, as between the atoms. Most metals' empty p shells aren't projected on, so their neighbours' counts and shares take in part of that weight.", "The empty d shell of Ca is projected on for the shares, and not for the counts.", "The d shells of Ca and Y are wide enough to take in part of the neighbours' states, so their weight in the filled states and at the Fermi level can be too high."], "caution": "The crystal's structure or ground state is in some doubt; see the notes after the results.", "structure": {"cell": {"a": 5.303, "c": 15.384}, "sites": [["Ca", "2a", 0, 0, 0], ["Y", "4e", 0, 0, 0.2578], ["Mg", "2b", 0, 0, 0.5], ["Mg", "8g", 0, 0.5, 0.1214]], "relaxed_in": "r²SCAN", "starting_structure": "a calculated one from the Alexandria database"}, "values": {"filled_shells": {"Y 4d": {"electrons_per_atom": 2.6, "centre_eV": -1.08, "lower_mark_eV": -2.7, "upper_mark_eV": -0.2}}, "states_at_the_fermi_level_per_eV_per_atom": 0.68, "mean_states_per_eV_per_atom_in_ranges_from_the_fermi_level": {"−1.5 to 0 eV": 0.66, "−0.3 to 0 eV": 0.78, "0 to 0.3 eV": 0.66, "0 to 1.5 eV": 0.59}, "shares_at_the_fermi_level_percent": {"Y 4d": 43, "Ca 3d": 19, "the rest": 38}, "states_at_the_fermi_level_per_eV_per_atom_of_its_element": {"Ca 3d": 1.02, "Y 4d": 1.16}}, "ground_state": {"method": "r²SCAN", "program": "our DFT code", "energy_above_hull_meV_per_atom": 51, "magnetic_order": "antiferromagnetic", "kind_of_order_is_decided_in_this_method": false}, "notes_on_the_results": {"notes": ["Within 1.5 eV of the Fermi level the density of states, per eV and atom and averaged over about 0.1 eV, is highest (0.85) at −0.30 eV. It stays above half of that from −1.48 to +1.18 eV. Within 1.5 eV of the Fermi level it is lowest (0.42) at the lower end of that range.", "The remaining notes are on the crystal's structure and ground state.", "The magnetic order is undecided, since the lowest states are too close to rank with confidence. DFT often gives a metal weak moments that the real one lacks, so this one's may not be real."]}, "run_times": {"this_property": ["Our DFT code, r²SCAN single point with density of states, 2 runs (16 atoms, 147 k-points, 845-point k-mesh for the density of states, spin-polarised): 36 to 50 s each on 16 vCPUs (AMD EPYC).", "Of these, the runs added for the analysis of the shells (methods run: r²SCAN) used 13 vCPU-minutes.", "Of these, the runs added for the analysis of the Fermi level (methods run: r²SCAN) used 9.6 vCPU-minutes.", "A calculation may also rest on runs that weren't added for it."]}}